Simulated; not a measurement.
{"formula": "TaCoNiPt", "space_group": "Pmmm", "property": "magnetocrystalline anisotropy and orbital moments", "method": {"name": "r²SCAN with spin–orbit coupling, in the projected form, by second variation, summed by tetrahedra", "program": "dft", "known_error": "On 20 ferromagnetic metals in our tests, given their measured structures and orders, it had the measured easy direction for 16 and the anisotropy constant within a factor of two for 10, but another order can reverse its sign. r²SCAN has no unique form for spins that can tilt. On 60 random magnets with small cells, in the DFT code but with smearing, older PAW data and coarser k-meshes, the spin–orbit part in its multicollinear form, which we trust less, differed from the projected form's by a median of 21%, and had the other sign for 6. In the projected form, second variation came within 10% of self-consistent runs for 56 of the 58 of those that had both."}, "notes": ["With so heavy an element, second variation can be a third off a self-consistent result.", "The anisotropy is for 0 K, and includes the dipolar energy. We haven't tested the orbital moments against measurements."], "caution": "The crystal's structure or ground state is in some doubt; see the notes after the results.", "values": {"anisotropy_constant_MJ_per_m3": 0.37, "anisotropy_energy_meV_per_magnetic_atom": 0.12, "easy_axis": "c", "hard_axis": "a", "direction_is_clear_of_the_k_point_error": true, "orbital_moments_μB": {"spins along c": {"Co": 0.063}, "spins along b": {"Co": 0.033}}}, "structure": {"cell": {"a": 3.639, "b": 3.742, "c": 3.877}, "sites": [["Ta", "1a", 0, 0, 0], ["Co", "1f", 0.5, 0.5, 0], ["Ni", "1d", 0.5, 0, 0.5], ["Pt", "1g", 0, 0.5, 0.5]], "relaxed_in": "r²SCAN", "starting_structure": "a calculated one from the Alexandria database"}, "ground_state": {"method": "r²SCAN", "program": "dft", "energy_above_hull_meV_per_atom": null, "magnetic_order": "antiferromagnetic"}, "notes_on_the_results": {"notes": ["In the calculated order, spins are parallel out to 3.64 Å, and opposed in all of the Co–Co pairs at 3.74 Å and in all at 3.88 Å. The real crystal's pattern can be another.", "Spin–orbit coupling is added to the collinear state by second variation. In r²SCAN the spin moments within atomic spheres are Co ±0.92 μB.", "The easiest direction is c. Spins along b cost 0.123 meV per magnetic atom more, and along a, the hardest, 0.398. The barrier between the first two is K = 0.374 MJ/m³, to within about 0.049 from the k-points and how they are summed.", "In meV per magnetic atom, the energy along b less that along c is made of +0.110 from spin–orbit coupling in second variation with smearing, +0.013 from removing the smearing and +0.001 from the dipolar fields between the atoms (without a sample's shape). Half the change in each element's spin–orbit energy is Ta +0.091, Co +0.129, Ni −0.086, Pt −0.035. That splits what two elements cause together equally between them, and would add up to the first part if second order were exact.", "Orbital moments are means over a site's atoms, projected on orthogonalised (Löwdin) atomic orbitals, in second variation, and positive where parallel to the atom's spin.", "The dipolar part is summed over the spin density of the run without spin–orbit coupling. It leaves out each atom's field on itself, taking an atom to be all the points that lie nearest to it.", "In its projected form, r²SCAN sees the spin density only along the direction that is being tested, so a tilt of the spins away from that direction has no exchange field.", "The finest k-mesh has 3,456 points. The directions' energies are summed on it by tetrahedra, which have no smearing but converge more slowly with the k-mesh. The density, the spin and orbital moments and the elements' shares have a Gaussian smearing of 0.1 eV. The PAW data and the cutoff, of 627 eV, are the defaults of the DFT code.", "The remaining notes are on the crystal's structure and ground state.", "DFT often gives a metal weak moments that the real one lacks, so this one's may not be real.", "The energy above the hull isn't given."]}, "run_times": {"this_property": ["r²SCAN single point (8 atoms, 432 k-points, spin-polarised): 65 s on 4 vCPUs (Intel Xeon).", "NumPy and SciPy, dipolar sum over the spin density: 4 s on 4 vCPUs (Intel Xeon).", "r²SCAN single point with force-theorem magnetic anisotropy, continued from the converged state (8 atoms, 432 k-points, 3,456-point k-mesh for the non-self-consistent bands, spin-polarised): 8.5 min on 4 vCPUs (Intel Xeon).", "Together these used 39 vCPU-minutes."]}}